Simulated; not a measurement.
{"formula": "RhSn2", "space_group": "Cmce", "property": "lattice thermal conductivity", "of": {"temperature_K": 600}, "method": {"name": "the phonons' Boltzmann equation with three-phonon, four-phonon and isotope scattering but none by electrons, and wave-like tunnelling between branches, on forces from r²SCAN", "program": "The DFT code, phono3py 4.13 and FourPhonon 1.3, with our own scripts for the force constants", "known_error": "In our test on six metals, against the lattice's part in published calculations that have the electrons' scattering, three came within 15% and three were about 2 to 4 times too high, and four carbides and nitrides that we checked for their high values were 4 to 9 times too high."}, "notes": ["The conductivity is a mean over directions, for the perfect lattice as it is at 0 K, whether or not that survives to this temperature.", "The force constants were fitted to the forces in 118 randomly displaced supercells, without the long-range forces of Born charges, which need a gap.", "In r²SCAN the crystal has no gap, or one of under 0.1 eV. Heat that electrons carry, which is most of a good metal's, is left out, and so is their scattering of phonons. In our test, InAs, InSb and black phosphorus, whose calculated gaps are under 0.1 eV, came within 13% of their measured conductivities. Cu, TiC and θ-TaN came within 15% of the lattice's part in published calculations that have that scattering, but W was 4 times as high. Al was about 2 to 3.5 times as high as published even without it. TiN, HfN, TaC and NbC, which were checked for their high values, were 4 to 9 times as high as published lattice parts.", "The strongest bonds set the cubic forces' share, which says little of a loosely held atom.", "The carriers' medians are weighted by the heat that each mode carries, and that of the free path needn't be the product of the other two. These medians follow whichever modes still carry the heat, so more scattering can raise them.", "Branches are counted from the lowest at each wavevector.", "The phonons' mesh has 810 wavevectors, and a listed mode's share of the heat is that of all its equivalent wavevectors together. The modes nearest Γ also stand for the longer waves that the mesh misses, so their shares, and those of the lowest frequencies, depend on the mesh.", "Tunnelling between branches is in the conductivity, and is left out of the shares of the heat and of the medians. Tunnelling isn't calculated again for any figure in grains, with one isotope or without four-phonon scattering.", "The grains' walls are taken to scatter every phonon.", "The heat capacity and the diffusivity too are the vibrations' alone.", "The supercells' electrons are smeared by 0.2 eV, which weakens any anomaly that comes from the Fermi surface.", "Wavevectors q are in the reciprocal axes of the conventional cell.", "The values leave out spin–orbit coupling."], "structure": {"cell": {"a": 12.292, "b": 6.325, "c": 6.328}, "sites": [["Rh", "8d", 0.118, 0, 0], ["Sn", "8e", 0.25, 0.247, 0.25], ["Sn", "8f", 0, 0.1636, 0.6634]], "relaxed_in": "r²SCAN", "starting_structure": "a calculated one from the Materials Project"}, "values": {"conductivity_W_per_m_K": 1.9, "conductivity_by_axis_W_per_m_K": {"a": 1.8, "b": 2.0, "c": 2.0}, "isotopically_pure_conductivity_W_per_m_K": 1.9, "conductivity_in_100_nm_grains_W_per_m_K": 1.5, "lattice_thermal_diffusivity_mm2_per_s": 0.96, "isochoric_heat_capacity_MJ_per_m3_K": 2.0, "heat_carriers": {"median_free_path_nm": 14, "median_speed_km_per_s": 2.2, "median_lifetime_ps": 4.6, "percent_of_heat_capacity_that_carries_half_the_heat": 0.93}, "frequency_below_which_heat_is_carried_cm-1": {"50%": 52, "90%": 122}, "percent_of_heat_by_frequency_cm-1": {"0 to 20": 13, "20 to 40": 28, "40 to 60": 19, "60 to 80": 15, "80 to 100": 8, "100 to 120": 6, "120 to 140": 7, "over 140": 4}, "percent_of_heat_by_branch": {"1": 15, "2": 25, "3": 29, "4": 4, "5": 3, "6": 1, "7 to 36": 23}, "modes_that_carry_the_most_heat": [{"branch": 3, "at": "q = (1/5, 0, 0)", "equivalent_wavevectors": 2, "frequency_cm-1": 24, "speed_km_per_s": 4.3, "lifetime_ps": 48, "percent_of_heat": 3.9}, {"branch": 3, "at": "q = (0, 1/9, 0)", "equivalent_wavevectors": 2, "frequency_cm-1": 27, "speed_km_per_s": 4.5, "lifetime_ps": 33, "percent_of_heat": 3.3}, {"branch": 3, "at": "q = (0, 0, 1/9)", "equivalent_wavevectors": 2, "frequency_cm-1": 27, "speed_km_per_s": 4.5, "lifetime_ps": 32, "percent_of_heat": 3.1}, {"branch": 2, "at": "q = (0, 1/9, 1/9)", "equivalent_wavevectors": 4, "frequency_cm-1": 20, "speed_km_per_s": 2.4, "lifetime_ps": 45, "percent_of_heat": 2.0}, {"branch": 3, "at": "q = (0, 1/9, 1/9)", "equivalent_wavevectors": 4, "frequency_cm-1": 37, "speed_km_per_s": 4.4, "lifetime_ps": 12, "percent_of_heat": 1.9}, {"branch": 2, "at": "q = (1/5, 1/9, 0)", "equivalent_wavevectors": 4, "frequency_cm-1": 19, "speed_km_per_s": 2.4, "lifetime_ps": 40, "percent_of_heat": 1.8}, {"branch": 2, "at": "q = (1/5, 0, 1/9)", "equivalent_wavevectors": 4, "frequency_cm-1": 19, "speed_km_per_s": 2.4, "lifetime_ps": 39, "percent_of_heat": 1.7}, {"branch": 3, "at": "q = (1/5, 0, 1/9)", "equivalent_wavevectors": 4, "frequency_cm-1": 35, "speed_km_per_s": 4.3, "lifetime_ps": 11, "percent_of_heat": 1.6}], "heat_capacity_weighted_anharmonic_linewidth_percent_of_frequency": 3.9, "cubic_forces_at_classical_thermal_displacements_percent_of_harmonic": 28, "four_phonon_percent_of_heat_carrying_phonons_scattering": 11, "tunnelling_percent_of_conductivity": 14}, "ground_state": {"method": "r²SCAN", "program": "dft", "energy_above_hull_meV_per_atom": 0, "magnetic_order": "none"}, "notes_on_the_results": {"notes": ["The conductivity would be 12% higher without four-phonon scattering, and unchanged in the relaxation-time approximation.", "Our own correction for the longest sound waves, which phono3py's mesh samples poorly, gives 11% of the conductivity.", "A separate calculation of its harmonic spectrum, by frozen waves, found no imaginary mode at its own wavevectors."]}, "run_times": {"this_property": ["Drawing of randomly displaced supercells: 2 s on 4 vCPUs (AMD EPYC).", "r²SCAN single point, 122 runs: from 18 s (36 atoms, 24 k-points) to 1.8 min (60 atoms, 48 k-points) on 16 vCPUs (AMD EPYC), summing to 80 min.", "phono3py and FourPhonon, phonon Boltzmann transport with three-phonon scattering and randomly sampled four-phonon processes, after a fit of force constants to given forces (12 atoms, 810 three-phonon q-points): 4.4 min on 16 vCPUs (AMD EPYC).", "Together these used 22 vCPU-hours."]}}